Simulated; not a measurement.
{"formula": "FeAsTe", "space_group": "P2_1", "property": "band gap", "method": {"name": "HSE06, without phonons or spin–orbit coupling, but for the values that name the coupling", "program": "dft", "known_error": "In our tests on eight compounds of Cr, Fe, Co or Ni without moments, HSE06's gap was always wider than the measured one, by 0.5 to 2.3 eV, about as much as it lay above plain r²SCAN's."}, "notes": ["If this gap lies between the filled and the empty d levels of Fe, HSE06 may overstate it, since in pyrite it sets such levels over 1 eV farther apart than GW does (Zhang and Jiang, 2021, Front. Chem. 9, 747972).", "HSE06's band edges were sought on its k-mesh, at points where the ground state's bands lie at or near their edges, and where its own levels pointed to a narrower gap. So a place that symmetry doesn't fix is usually taken from those bands, and is only rough.", "The change that spin–orbit coupling makes to the gap is from HSE06 made self-consistent with it.", "Coordinates of k are in the reciprocal axes of the conventional cell."], "caution": "The crystal's structure or ground state is in some doubt; see the notes after the results.", "values": {"band_gap_eV": 1.07, "gap_type": "indirect", "valence_top_at": "near k = (0.33, 0, −0.33)", "conduction_bottom_at": "near k = (0, 0, 0.25)", "least_direct_gap_eV": 1.39, "least_direct_gap_at": "near k = (0, 0, 0.25)", "band_gap_with_spin_orbit_eV": 0.98, "least_direct_gap_with_spin_orbit_eV": 1.34}, "structure": {"cell": {"a": 6.184, "b": 6.108, "c": 6.241, "beta": 113.7}, "sites": [["Fe", "2a", 0.2188, 0, 0.4703], ["Fe", "2a", 0.2324, 0.5022, 0.953], ["As", "2a", 0.1463, 0.6516, 0.5842], ["As", "2a", 0.3545, 0.1451, 0.871], ["Te", "2a", 0.1577, 0.871, 0.0768], ["Te", "2a", 0.3511, 0.3747, 0.3798]], "relaxed_in": "r²SCAN", "starting_structure": "a calculated one from the Alexandria database"}, "ground_state": {"method": "r²SCAN", "program": "dft", "energy_above_hull_meV_per_atom": 78, "band_gap_eV": 0.7, "band_gap_with_spin_orbit_eV": 0.66, "magnetic_order": "none"}, "notes_on_the_results": {"notes": ["The remaining notes are on the crystal's structure and ground state.", "The crystal lies 78 meV per atom above another structure of this formula, one from the Materials Project in space group P2_1/c."]}, "run_times": {"this_property": ["HSE06 single point with band energies, 2 runs (12 atoms): 21 s (20 k-points, bands at 4 k-points) and 69 s (72 k-points, bands at 7 k-points) on 16 vCPUs (AMD EPYC).", "HSE06 single point (12 atoms, 72 k-points): 42 s on 16 vCPUs (AMD EPYC).", "HSE06+SOC single point with band energies (12 atoms, 20 k-points, bands at 4 k-points): 1.9 min on 32 vCPUs (AMD EPYC).", "Together these used 96 vCPU-minutes."]}}